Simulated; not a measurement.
{"material": "amorphous Y₀.₉Nb₀.₁O₁.₆ on monolayer WSe₂", "family": "amorphous insulators on monolayer channels", "design": {"channel": "WSe2", "host": "Y", "guest": "Nb", "share": 0.1, "nitrogen": 0}, "what": "one periodic stack of amorphous Y₀.₉Nb₀.₁O₁.₆ and monolayer WSe₂, with two interfaces", "formula": "Nb4W12Y40H8O74Se24", "method": "A stack is periodic, with one perfect trigonal prismatic sheet of 12 formula units between the two faces of a film of the insulator. The film was melted and quenched alone by the learned potential PET-MAD, with every mass set to 25 u, and four hydrogens on each face, which extra anions balance (two H₂O in an oxide). Restraints kept it within 21 Å, the anions apart, and each hydrogen on an anion near its face. That potential, with D3's dispersion, laid the sheet on the film and set the stack's height. Then r²SCAN+rVV10 relaxed its atoms for up to about eight steps at Γ, and r²SCAN at one other k-point lined up the sheet and the film's middle by the potentials at their atoms. The insulator's edges are medians over 6 cells of the glass alone, which PET-MAD quenched and r²SCAN relaxed. They are from PBE0 with 1/ε∞ of exact exchange, in one snapshot of PET-MAD's zero-point and 300 K vibrations. The sheet is cut from the 2H crystal, as r²SCAN+rVV10 relaxes that. Its edges are the free sheet's in HSE06, each moved as spin–orbit coupling moves r²SCAN's. The code is our DFT code, but for the crystal, the spin–orbit shifts and the glass's ε∞, which are VASP's.", "check_against_measurements": {"summary": "This method failed its check, against 20 barriers for holes by photoemission on MoS₂ and WS₂ of one or more layers. A change of insulator was 1.31 eV off (root mean square), where 0.5 was allowed and predicting no change gives 1.28. The values were 1.0 eV off, and the worst, one each of TiO₂ and ZnO, 2.5 eV. Three changes of channel on silica were 0.95 eV off, against 0.57. Six conduction edges by internal photoemission were from 0.4 eV too low to 1.4 eV too high. These figures are from before hydrogen was tethered to the anions in the melt. The channel's gap, which the barrier for electrons subtracts, is unchecked, as are the density, the permittivity and the bonds.", "properties": {}}, "caveats": ["The barriers rest on the dipoles of the film's faces, which the potential and the assumed amount of hydrogen set, and the standard errors leave that out. The potential feels no long-range field, and nothing keeps a film unpolarised. So a stack's barriers are for the film's middle, between faces whose own can differ by 2 eV. An insulator that is grown on a sheet may meet it quite differently, and its screening of the sheet's gap isn't included.", "A stack has a gap if r²SCAN gives it over 0.3 eV at its one k-point. The others are averaged in, and the mean is unsound if they are the majority.", "By our own rule, a cell is partly crystallised if its cations' strongest Bragg peak is over half a perfect crystal's. Glassy ones have 0.15 to 0.4 of it, and some lie between.", "The hybrid's gaps of these glasses can miss those of real films by about 2 eV either way. Silica's is 9.9 eV against a measured 8.9 (Afanas'ev and Stesmans, 2000).", "The quick quench leaves defects in some films, such as molecules of water, or silicon with under four anions."], "this_stack": {"electron_barrier_ev": 2.681, "hole_barrier_ev": 1.253, "r2scan_gap_at_one_k_point_ev": 1.629}, "mean_of_all_stacks": {"electron_barrier_ev": 2.531, "hole_barrier_ev": 1.403, "percent_with_a_gap": 100.0}, "partly_crystallised": false, "strongest_bragg_peak_of_the_cations": 0.412, "closest_pair_across_without_hydrogen": {"atoms": "Se–O", "angstrom": 3.08}, "hydrogens_on_no_anion": 0, "oxygens_with_two_or_more_hydrogens": 0, "quench_ps": 14.4, "structure_from_learned_potential": {"lattice_angstrom": [[11.424, 0.0, 0.0], [-5.712, 9.894, 0.0], [0.0, 0.0, 25.023]], "sites_fractional": [["W", 0.1729, 0.6826, 0.0698], ["Se", 0.8399, 0.3482, 0.0024], ["Se", 0.8409, 0.3506, 0.136], ["W", 0.3398, 0.0152, 0.0706], ["Se", 0.0073, 0.6826, 0.0027], ["Se", 0.0056, 0.6817, 0.1361], ["W", 0.1713, 0.1817, 0.0702], ["Se", 0.8411, 0.8501, 0.0025], ["Se", 0.8394, 0.8479, 0.1355], ["W", 0.34, 0.5177, 0.069], ["Se", 0.0068, 0.1826, 0.0027], ["Se", 0.0053, 0.1829, 0.1365], ["W", 0.5039, 0.8477, 0.0699], ["Se", 0.1728, 0.5163, 0.0026], ["Se", 0.1735, 0.5159, 0.1361], ["W", 0.5093, 0.3501, 0.0697], ["Se", 0.1734, 0.016, 0.0045], ["Se", 0.1722, 0.0152, 0.1365], ["W", 0.674, 0.6828, 0.0683], ["Se", 0.3405, 0.3472, 0.0048], ["Se", 0.341, 0.3521, 0.1348], ["W", 0.8418, 0.0159, 0.0697], ["Se", 0.506, 0.683, 0.0021], ["Se", 0.5077, 0.6826, 0.1348], ["W", 0.6738, 0.185, 0.0699], ["Se", 0.3394, 0.8496, 0.0033], ["Se", 0.3388, 0.8481, 0.1369], ["W", 0.8404, 0.5157, 0.0688], ["Se", 0.506, 0.1814, 0.0033], ["Se", 0.5068, 0.1834, 0.1366], ["W", 0.0059, 0.8481, 0.0696], ["Se", 0.6732, 0.5148, 0.0019], ["Se", 0.6753, 0.5179, 0.135], ["W", 0.0066, 0.3496, 0.0694], ["Se", 0.6727, 0.0153, 0.0052], ["Se", 0.6733, 0.0171, 0.1351], ["O", 0.2075, 0.08, 0.7717], ["Y", 0.5089, 0.6217, 0.5028], ["O", 0.686, 0.9434, 0.492], ["O", 0.4116, 0.2413, 0.4944], ["O", 0.6201, 0.4751, 0.2626], ["Y", 0.367, 0.2546, 0.4063], ["Y", 0.6997, 0.2251, 0.3624], ["Nb", 0.5646, 0.7545, 0.2814], ["O", 0.1234, 0.446, 0.3294], ["Y", 0.6464, 0.8112, 0.6648], ["O", 0.2466, 0.7197, 0.3838], ["Y", 0.9601, 0.5201, 0.777], ["O", 0.5009, 0.8466, 0.3182], ["O", 0.4266, 0.5909, 0.2548], ["O", 0.1158, 0.1142, 0.5496], ["Y", 0.971, 0.7391, 0.6807], ["O", 0.2971, 0.7295, 0.6329], ["O", 0.2947, 0.4196, 0.7845], ["Y", 0.7379, 0.1144, 0.7027], ["O", 0.9479, 0.1931, 0.5088], ["O", 0.4779, 0.3396, 0.828], ["O", 0.0568, 0.1946, 0.813], ["O", 0.1396, 0.4162, 0.4434], ["Y", 0.7346, 0.1012, 0.5579], ["O", 0.8879, 0.1927, 0.6271], ["O", 0.2711, 0.4097, 0.8915], ["O", 0.6128, 0.2183, 0.7376], ["O", 0.7651, 0.3372, 0.8394], ["Y", 0.0491, 0.714, 0.5184], ["O", 0.8922, 0.3183, 0.4027], ["O", 0.6989, 0.8855, 0.2384], ["O", 0.3599, 0.0078, 0.2733], ["O", 0.8417, 0.9764, 0.6902], ["O", 0.0743, 0.5343, 0.5537], ["Y", 0.409, 0.952, 0.6134], ["Y", 0.582, 0.9011, 0.8162], ["O", 0.9848, 0.5828, 0.4525], ["O", 0.919, 0.6677, 0.5896], ["O", 0.0357, 0.7492, 0.7663], ["Y", 0.9852, 0.034, 0.7563], ["Y", 0.9973, 0.0712, 0.626], ["Y", 0.2558, 0.2364, 0.8386], ["O", 0.1406, 0.1612, 0.4261], ["Y", 0.8918, 0.2304, 0.8348], ["O", 0.7915, 0.0465, 0.7846], ["O", 0.4536, 0.3534, 0.6968], ["O", 0.9039, 0.5176, 0.6856], ["O", 0.4615, 0.6194, 0.6971], ["O", 0.0314, 0.1884, 0.2786], ["Y", 0.7973, 0.1021, 0.2594], ["O", 0.2626, 0.8625, 0.5359], ["O", 0.7998, 0.0934, 0.3429], ["O", 0.3228, 0.9371, 0.7052], ["O", 0.6949, 0.4758, 0.7684], ["O", 0.5146, 0.6832, 0.8198], ["O", 0.8782, 0.9414, 0.4125], ["O", 0.6555, 0.7234, 0.3367], ["Y", 0.9083, 0.9808, 0.4982], ["O", 0.6105, 0.9686, 0.6258], ["Nb", 0.7544, 0.6764, 0.5817], ["Y", 0.4557, 0.8885, 0.4825], ["O", 0.7145, 0.0572, 0.8814], ["O", 0.3774, 0.7029, 0.5328], ["O", 0.0462, 0.4599, 0.8432], ["O", 0.39, 0.4491, 0.4524], ["Y", 0.0237, 0.5643, 0.3699], ["Y", 0.5726, 0.2739, 0.5562], ["O", 0.5048, 0.2281, 0.3512], ["O", 0.3117, 0.2405, 0.2487], ["Y", 0.673, 0.4108, 0.6827], ["O", 0.9797, 0.7399, 0.3465], ["Y", 0.1289, 0.3697, 0.7267], ["Y", 0.7708, 0.6087, 0.3262], ["Y", 0.0567, 0.9208, 0.4001], ["O", 0.7548, 0.6772, 0.6682], ["Y", 0.2449, 0.3918, 0.2743], ["Nb", 0.2437, 0.5859, 0.5844], ["O", 0.3126, 0.3761, 0.3489], ["O", 0.2269, 0.028, 0.8723], ["O", 0.7986, 0.4515, 0.3455], ["O", 0.9166, 0.3077, 0.7444], ["Y", 0.5096, 0.2389, 0.2675], ["Y", 0.2665, 0.5671, 0.8349], ["O", 0.5658, 0.8967, 0.7287], ["O", 0.5499, 0.0142, 0.4069], ["O", 0.1724, 0.5733, 0.7516], ["O", 0.1566, 0.4565, 0.6417], ["Y", 0.2862, 0.1182, 0.689], ["Y", 0.2531, 0.048, 0.5214], ["Y", 0.5094, 0.5223, 0.7721], ["O", 0.7214, 0.6532, 0.509], ["Y", 0.2412, 0.915, 0.7959], ["Y", 0.4395, 0.4765, 0.6347], ["O", 0.3458, 0.7962, 0.8119], ["Y", 0.0244, 0.244, 0.3766], ["Y", 0.9494, 0.3852, 0.4821], ["Y", 0.3123, 0.5524, 0.3945], ["O", 0.6173, 0.4649, 0.5985], ["O", 0.2748, 0.0154, 0.4096], ["O", 0.0834, 0.9509, 0.6622], ["O", 0.0428, 0.8861, 0.485], ["O", 0.1258, 0.1912, 0.693], ["O", 0.483, 0.0901, 0.8265], ["O", 0.7841, 0.3182, 0.5378], ["Y", 0.196, 0.3021, 0.4988], ["Y", 0.3663, 0.9286, 0.3565], ["Nb", 0.6107, 0.2957, 0.8028], ["O", 0.5757, 0.6712, 0.5923], ["O", 0.4919, 0.7311, 0.4331], ["O", 0.6802, 0.1962, 0.2724], ["Y", 0.9169, 0.3937, 0.6203], ["O", 0.6915, 0.2639, 0.6344], ["Y", 0.3493, 0.7502, 0.7206], ["O", 0.374, 0.1257, 0.604], ["O", 0.5294, 0.0612, 0.5374], ["O", 0.314, 0.4626, 0.5628], ["Y", 0.676, 0.9073, 0.3978], ["O", 0.8368, 0.8741, 0.5813], ["H", 0.5609, 0.5038, 0.2473], ["H", 0.0574, 0.1228, 0.2686], ["H", 0.3441, 0.9504, 0.2428], ["H", 0.2592, 0.1643, 0.2256], ["H", 0.4467, 0.0849, 0.8619], ["H", 0.6794, 0.0705, 0.9143], ["H", 0.2093, 0.9958, 0.9085], ["H", 0.3141, 0.4335, 0.9258]]}, "structure_after_r2scan": {"lattice_angstrom": [[11.424, 0.0, 0.0], [-5.712, 9.894, 0.0], [0.0, 0.0, 25.023]], "sites_fractional": [["W", 0.2326, 0.7362, 0.0672], ["Se", 0.8984, 0.4019, 0.0001], ["Se", 0.9005, 0.4038, 0.1346], ["W", 0.3996, 0.0687, 0.0681], ["Se", 0.0659, 0.736, 0.0003], ["Se", 0.066, 0.7357, 0.1341], ["W", 0.2333, 0.2369, 0.0677], ["Se", 0.8996, 0.9037, 0.0005], ["Se", 0.8988, 0.9015, 0.1344], ["W", 0.3994, 0.5694, 0.0663], ["Se", 0.0659, 0.2353, 0.0006], ["Se", 0.0672, 0.2377, 0.1345], ["W", 0.5657, 0.9021, 0.0676], ["Se", 0.2317, 0.5692, 0.9999], ["Se", 0.2329, 0.569, 0.1335], ["W", 0.5664, 0.4033, 0.0679], ["Se", 0.2336, 0.0699, 0.0015], ["Se", 0.2316, 0.0683, 0.1342], ["W", 0.7325, 0.7364, 0.0669], ["Se", 0.4006, 0.4019, 0.0008], ["Se", 0.3998, 0.4051, 0.1341], ["W", 0.9005, 0.0696, 0.0681], ["Se", 0.5664, 0.7373, 0.9997], ["Se", 0.5647, 0.734, 0.1332], ["W", 0.7335, 0.2376, 0.0681], ["Se", 0.4, 0.9033, 0.0006], ["Se", 0.399, 0.9014, 0.1347], ["W", 0.8996, 0.5692, 0.0672], ["Se", 0.5661, 0.2358, 0.0012], ["Se", 0.5655, 0.2365, 0.1349], ["W", 0.0652, 0.9019, 0.0674], ["Se", 0.7324, 0.5689, 0.0005], ["Se", 0.7337, 0.5709, 0.134], ["W", 0.0652, 0.4024, 0.0669], ["Se", 0.7339, 0.0704, 0.0018], ["Se", 0.7329, 0.0702, 0.134], ["O", 0.1934, 0.0642, 0.7683], ["Y", 0.5206, 0.6414, 0.5043], ["O", 0.6638, 0.8939, 0.4945], ["O", 0.3898, 0.2328, 0.5], ["O", 0.6188, 0.4724, 0.2605], ["Y", 0.3753, 0.2628, 0.4106], ["Y", 0.6922, 0.2172, 0.3647], ["Nb", 0.5561, 0.7516, 0.2807], ["O", 0.136, 0.4552, 0.3362], ["Y", 0.6323, 0.802, 0.6659], ["O", 0.2467, 0.7293, 0.4], ["Y", 0.9326, 0.4927, 0.7775], ["O", 0.4779, 0.8295, 0.3181], ["O", 0.4274, 0.588, 0.2507], ["O", 0.0927, 0.0864, 0.547], ["Y", 0.9784, 0.7314, 0.6828], ["O", 0.3046, 0.7071, 0.631], ["O", 0.2733, 0.3995, 0.7816], ["Y", 0.7053, 0.1028, 0.6947], ["O", 0.9113, 0.1539, 0.4982], ["O", 0.4514, 0.3192, 0.8294], ["O", 0.034, 0.1745, 0.7952], ["O", 0.1257, 0.3878, 0.4499], ["Y", 0.7079, 0.0712, 0.5514], ["O", 0.8666, 0.1788, 0.6192], ["O", 0.2415, 0.3784, 0.8926], ["O", 0.5799, 0.1927, 0.7388], ["O", 0.7346, 0.3015, 0.8396], ["Y", 0.014, 0.6885, 0.5178], ["O", 0.8884, 0.3136, 0.4012], ["O", 0.6852, 0.8907, 0.2378], ["O", 0.3453, 0.0099, 0.2757], ["O", 0.825, 0.9869, 0.6916], ["O", 0.0489, 0.5153, 0.5519], ["Y", 0.3831, 0.9226, 0.6101], ["Y", 0.5565, 0.871, 0.8174], ["O", 0.9601, 0.5559, 0.4531], ["O", 0.9082, 0.6541, 0.5948], ["O", 0.0105, 0.7266, 0.7696], ["Y", 0.9418, 0.9782, 0.7583], ["Y", 0.9844, 0.069, 0.6264], ["Y", 0.2262, 0.2134, 0.8315], ["O", 0.1545, 0.1584, 0.4213], ["Y", 0.862, 0.1949, 0.8289], ["O", 0.774, 0.9847, 0.7961], ["O", 0.4452, 0.3411, 0.7012], ["O", 0.8869, 0.5024, 0.6882], ["O", 0.451, 0.6042, 0.7005], ["O", 0.0285, 0.1884, 0.2863], ["Y", 0.793, 0.1019, 0.2627], ["O", 0.2279, 0.8318, 0.5396], ["O", 0.7829, 0.0816, 0.345], ["O", 0.269, 0.887, 0.6999], ["O", 0.6778, 0.4556, 0.7727], ["O", 0.4835, 0.6544, 0.8239], ["O", 0.8855, 0.9569, 0.4111], ["O", 0.6579, 0.7277, 0.3339], ["Y", 0.8858, 0.9442, 0.5017], ["O", 0.5909, 0.9529, 0.6236], ["Nb", 0.7406, 0.6614, 0.59], ["Y", 0.4016, 0.8507, 0.4751], ["O", 0.6733, 0.0394, 0.8803], ["O", 0.3472, 0.673, 0.5264], ["O", 0.0172, 0.4195, 0.8417], ["O", 0.3923, 0.4502, 0.4599], ["Y", 0.0141, 0.5526, 0.3729], ["Y", 0.5505, 0.2509, 0.5606], ["O", 0.4927, 0.2107, 0.3537], ["O", 0.3101, 0.2453, 0.2483], ["Y", 0.6595, 0.4005, 0.6858], ["O", 0.9771, 0.7354, 0.3472], ["Y", 0.0999, 0.3378, 0.7252], ["Y", 0.7686, 0.607, 0.3254], ["Y", 0.059, 0.9214, 0.3994], ["O", 0.7526, 0.6748, 0.6728], ["Y", 0.2502, 0.3952, 0.2833], ["Nb", 0.2187, 0.5615, 0.5834], ["O", 0.3511, 0.4013, 0.3521], ["O", 0.173, 0.9977, 0.8683], ["O", 0.7887, 0.4458, 0.3464], ["O", 0.8787, 0.2743, 0.7432], ["Y", 0.5057, 0.2399, 0.2706], ["Y", 0.2371, 0.5386, 0.8331], ["O", 0.5438, 0.8837, 0.7291], ["O", 0.5449, 0.0044, 0.4078], ["O", 0.1445, 0.5427, 0.7513], ["O", 0.1155, 0.4484, 0.6428], ["Y", 0.2689, 0.1088, 0.6873], ["Y", 0.2377, 0.0245, 0.5178], ["Y", 0.4906, 0.5028, 0.7739], ["O", 0.7332, 0.6631, 0.5143], ["Y", 0.2158, 0.8924, 0.7947], ["Y", 0.4109, 0.4519, 0.6396], ["O", 0.3181, 0.7704, 0.8096], ["Y", 0.9948, 0.2016, 0.3886], ["Y", 0.9328, 0.3614, 0.4838], ["Y", 0.3004, 0.538, 0.4027], ["O", 0.6052, 0.4516, 0.6024], ["O", 0.2758, 0.0001, 0.4212], ["O", 0.0429, 0.9461, 0.6777], ["O", 0.0279, 0.8675, 0.4811], ["O", 0.1668, 0.2289, 0.6697], ["O", 0.4453, 0.0695, 0.8303], ["O", 0.7577, 0.2913, 0.5367], ["Y", 0.2001, 0.2874, 0.5025], ["Y", 0.3637, 0.9292, 0.3584], ["Nb", 0.5825, 0.2717, 0.8039], ["O", 0.5583, 0.6517, 0.5956], ["O", 0.4812, 0.7215, 0.4298], ["O", 0.6718, 0.1918, 0.2743], ["Y", 0.8956, 0.3809, 0.6187], ["O", 0.6696, 0.2477, 0.6375], ["Y", 0.3252, 0.7219, 0.7202], ["O", 0.3538, 0.1002, 0.6047], ["O", 0.4973, 0.0316, 0.5331], ["O", 0.2807, 0.4353, 0.5697], ["Y", 0.6649, 0.8968, 0.3999], ["O", 0.8181, 0.8613, 0.5891], ["H", 0.5585, 0.5021, 0.2467], ["H", 0.0526, 0.123, 0.2741], ["H", 0.3142, 0.9507, 0.2452], ["H", 0.2486, 0.154, 0.237], ["H", 0.4053, 0.0709, 0.8643], ["H", 0.6296, 0.0832, 0.897], ["H", 0.1544, 0.9674, 0.9048], ["H", 0.3307, 0.4158, 0.9077]]}, "definitions": "The barrier for holes is the channel's valence edge less the insulator's, and that for electrons is the insulator's conduction edge less the channel's. By our own rule, the glass's valence edge passes over one filled level for every 20 anions, which in oxides usually puts it 0.2 to 0.7 eV under the highest, and with nitrogen can put it further. Its conduction edge passes over up to as many empty levels that are spread over fewer than ten atoms.", "run_times": ["r²SCAN and HSE06 on the channel in our DFT code, 2 runs (3 to 12 atoms): 24 to 45 s each on 16 vCPUs (AMD EPYC, Intel Xeon).", "melt, quench and vibrations of the glass with PET-MAD, 6 runs (99 atoms): 1,892 to 1,961 s each on 4 vCPUs (AMD EPYC).", "r²SCAN relaxation of the glass in our DFT code, 6 runs (99 atoms): 139 to 394 s each on 16 vCPUs (AMD EPYC).", "levels of the glass in our DFT code, once with HSE06 and twice with dielectric-dependent PBE0, 6 runs (99 atoms): 186 to 513 s each on 16 vCPUs (AMD EPYC).", "melt and quench of the film with PET-MAD, 16 runs (126 atoms): 1,921 to 4,593 s each on 4 vCPUs (AMD EPYC).", "relaxation of the sheet on the film with PET-MAD and D3, 16 runs (162 atoms): 393 to 769 s each on 4 vCPUs (AMD EPYC, Intel Xeon).", "r²SCAN+rVV10 relaxation of the stack in our DFT code, 15 runs (162 atoms): 89 to 144 s each on 16 vCPUs (AMD EPYC, Intel Xeon).", "r²SCAN+rVV10 relaxation of the stack in our DFT code, with no result as it stopped with an error, 2 runs: 157 to 203 s each on 16 vCPUs (AMD EPYC)."]}